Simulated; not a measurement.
{"formula": "Y2Cu2Sn", "space_group": "P4/mbm", "property": "orbital make-up of the electronic states", "method": {"name": "r²SCAN, with Löwdin's projections of the states", "program": "our DFT code", "known_error": "In our tests on 61 crystals, our DFT code and VASP agreed within 0.05 eV on a centre and 1 point on a share nine times in ten, but another choice of orbitals often changes a share by 10 to 60% of itself, and typically moves a centre by 0.1 eV, or by 0.3 for an early metal's d and 0.7 for a metal's p."}, "notes": ["Our DFT code projects the states on free atoms' orbitals, made orthogonal by Löwdin's method, and our own script averages over energy, so counts and shares are approximate.", "A shell's centre is the mean energy of the middle 80% of its filled states, over all its element's atoms, and its marks are the means around their 10% and 90% points. Its count includes its share of the bonds, so a formally empty shell has one too.", "Energies are from the Fermi level, and states are counted down to −12 eV, or −17 for Y 4d, Sn 5s and Sn 5p. A shell may have gaps between its marks, so its centre is a mean and needn't be a level. Weight in a distant band can pull a mark far out, and the centre too.", "Densities of states are of both spins, and are converged to about 5%, except beside narrow peaks and in dips. Those at the Fermi level are averaged over about 0.1 eV, so beside a steep edge they take in its tail.", "The rest of the states lies in shells that aren't named, such as most elements' outer s, or in no orbital, as between the atoms. Most metals' empty p shells aren't projected on, so their neighbours' counts and shares take in part of that weight.", "The d shell of Y is wide enough to take in part of the neighbours' states, so its weight in the filled states and at the Fermi level can be too high.", "These states are calculated without spin–orbit coupling, which would split Sn 5p."], "caution": "The crystal's structure or ground state is in some doubt; see the notes after the results.", "values": {"filled_shells": {"Y 4d": {"electrons_per_atom": 2.2, "centre_eV": -2.18, "lower_mark_eV": -5.3, "upper_mark_eV": -0.2}, "Cu 3d": {"electrons_per_atom": 9.7, "centre_eV": -3.39, "lower_mark_eV": -3.9, "upper_mark_eV": -2.7}, "Sn 5s": {"electrons_per_atom": 1.4, "centre_eV": -7.71, "lower_mark_eV": -8.7, "upper_mark_eV": -3.7}, "Sn 5p": {"electrons_per_atom": 3.1, "centre_eV": -2.6, "lower_mark_eV": -4.8, "upper_mark_eV": -0.7}}, "states_at_the_fermi_level_per_eV_per_atom": 0.54, "mean_states_per_eV_per_atom_in_ranges_from_the_fermi_level": {"−1.5 to 0 eV": 0.54, "−0.3 to 0 eV": 0.65, "0 to 0.3 eV": 0.48, "0 to 1.5 eV": 0.56}, "shares_at_the_fermi_level_percent": {"Y 4d": 57, "Sn 5p": 12, "Cu 3d": 5, "Sn 5s": 1, "the rest": 26}, "states_at_the_fermi_level_per_eV_per_atom_of_its_element": {"Y 4d": 0.77, "Cu 3d": 0.065, "Sn 5s": 0.017, "Sn 5p": 0.32}}, "structure": {"cell": {"a": 7.403, "c": 3.827}, "sites": [["Y", "4g", 0.1727, 0.6727, 0], ["Cu", "4h", 0.3807, 0.8807, 0.5], ["Sn", "2b", 0, 0, 0.5]], "relaxed_in": "r²SCAN", "starting_structure": "a calculated one from the Alexandria database"}, "ground_state": {"method": "r²SCAN", "program": "our DFT code", "energy_above_hull_meV_per_atom": 55, "magnetic_order": "none"}, "notes_on_the_results": {"notes": ["Within 1.5 eV of the Fermi level the density of states, per eV and atom and averaged over about 0.1 eV, is highest (1.00) at +0.95 eV. It stays above half of that from +0.63 to +1.23 eV. Within 1.5 eV of the Fermi level it is lowest (0.35) at +1.45 eV.", "The remaining notes are on the crystal's structure and ground state.", "Another structure of this formula, one from Alexandria in space group Cmmm, lies 13 meV per atom below the crystal."]}, "run_times": {"this_property": ["Our DFT code, r²SCAN single point with density of states (10 atoms, 225 k-points, 1,377-point k-mesh for the density of states): 21 s on 16 vCPUs (Intel Xeon)."]}}